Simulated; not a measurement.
{"formula": "Cs2RbK(TeO3)2", "space_group": "P-3m1", "property": "effective masses", "method": {"name": "r²SCAN without spin–orbit coupling or phonons, as the bare bands' conductivity masses, averaged over each edge's carriers at 300 K", "program": "The DFT code and BoltzTraP2 26.3.1", "known_error": "We have no test on bands as narrow as its holes', whose masses depend strongly on the functional, and whose real carriers often hop as small polarons, while in our tests the electrons' masses of 12 semiconductors were 8% off HSE06's."}, "notes": ["A carrier's mass is the harmonic mean over directions.", "The distance to the next band is the least at one k-point, among the states within 0.1 eV of the edge.", "The remaining notes are on the crystal's structure and ground state.", "The gap in r²SCAN is typically 20 to 30% too narrow, by our tests."], "caution": "Some of these results are doubtful; see the notes after them.", "structure": {"cell": {"a": 6.514, "c": 7.702}, "sites": [["Cs", "2d", "1/3", "2/3", 0.3584], ["Rb", "1a", 0, 0, 0], ["K", "1b", 0, 0, 0.5], ["Te", "2d", "1/3", "2/3", 0.8361], ["O", "6i", 0.1862, 0.8138, 0.7276]], "relaxed_in": "r²SCAN", "starting_structure": "a calculated one from the Open Quantum Materials Database"}, "values": {"electron_mass_mₑ": 1.5, "electron_masses_by_direction_mₑ": {"in the ab plane": 1.1, "along c": 4.3}, "electron_density_of_states_mass_mₑ": 2.5, "effective_density_of_conduction_states_at_300_K_per_cm3": 9.8e+19, "conduction_bottom_at": "K", "distance_to_the_next_conduction_band_eV": 0.71, "hole_mass_mₑ": 5.1, "hole_masses_by_direction_mₑ": {"in the ab plane": 31, "along c": 1.9}, "hole_density_of_states_mass_mₑ": 13, "effective_density_of_valence_states_at_300_K_per_cm3": 1.2e+21, "valence_top_at": "A", "distance_to_the_next_valence_band_eV": 0.0}, "ground_state": {"method": "r²SCAN", "program": "dft", "energy_above_hull_meV_per_atom": 0, "magnetic_order": "none"}, "notes_on_the_results": {"notes": ["HSE06 puts the valence top at L, so the holes' masses may differ from these.", "The remaining notes are on the crystal's structure and ground state.", "The crystal's relaxation began in space group P321 with 12 atoms in the primitive cell, and ended within 0.03 Å of the higher symmetry of space group P-3m1."]}, "run_times": {"this_property": ["r²SCAN single point with band energies (12 atoms, 36 k-points, bands at 31 k-points): 26 s on 4 vCPUs (Intel Xeon).", "r²SCAN single point with band energies, 4 runs (12 atoms, 36 k-points): from 20 s (bands at 161 k-points) to 39 s (bands at 320 k-points) on 16 vCPUs, summing to 2.0 min.", "BoltzTraP2, band interpolation and Boltzmann transport (12 atoms, 6 bands, 356 irreducible k-points): 5 s on 4 vCPUs (AMD EPYC).", "Together these used 34 vCPU-minutes."]}}